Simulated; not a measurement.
{"formula": "LaNiRu", "space_group": "Imma", "property": "electric field gradients and quadrupole couplings", "method": {"name": "r²SCAN", "program": "our DFT code", "known_error": "In our tests on 74 crystals, none a known magnet or with a U, 83 quadrupole couplings lay typically 10% from the measured ones, but small ones can be far off, and in four salts with nearly degenerate d orbitals Fe's Mössbauer splittings were mostly 1.6 to 3 times too large."}, "notes": ["The gradients are for atoms at rest. Vzz is the tensor's principal value of largest size. A coupling is the size of eQVzz/h, for the isotope's tabulated quadrupole moment Q (Stone, IAEA, INDC(NDS)-0833, 2021).", "The gradient at Ni is less sure than the known error says. In our repeats of gradients over 0.3 × 10²¹ V/m² that passed our other checks, our DFT code's and VASP's sizes differed by over a quarter at 17 of 48 sites of Ni and 12 of 44 of Ir, against 4% of all others.", "The gradients are those of the magnetic state, whose order, uneven filling of the orbitals or slight distortion can give a site a gradient or an asymmetry that the structure's symmetry forbids. Where it makes a site's atoms differ, the largest is given. An NQR line leaves out the hyperfine field of that order, which would split it."], "caution": "Some of these results are doubtful; see the notes after them.", "values": {"sites": {"La": {"Vzz_1e21_V_per_m2": -1.92, "asymmetry": 0.76, "Vzz_axis": "along b", "isotope": "139La", "quadrupole_coupling_size_MHz": 9.58, "highest_NQR_line_MHz": 1.93}, "Ni": {"Vzz_1e21_V_per_m2": -4.2, "asymmetry": 0.38, "isotope": "61Ni", "quadrupole_coupling_size_MHz": 16.4, "highest_NQR_line_MHz": 8.41}, "Ru": {"Vzz_1e21_V_per_m2": -7.95, "asymmetry": 0.69, "isotope": "101Ru", "quadrupole_coupling_size_MHz": 88.5, "highest_NQR_line_MHz": 24.7}}}, "structure": {"cell": {"a": 5.076, "b": 5.319, "c": 7.798}, "sites": [["La", "4e", 0, 0.25, 0.6206], ["Ni", "4a", 0, 0, 0], ["Ru", "4c", 0.25, 0.25, 0.25]], "relaxed_in": "r²SCAN", "starting_structure": "a calculated one from the Open Quantum Materials Database"}, "ground_state": {"method": "r²SCAN", "program": "our DFT code", "energy_above_hull_meV_per_atom": 0, "magnetic_order": "ferromagnetic", "kind_of_order_is_decided_in_this_method": false}, "notes_on_the_results": {"notes": ["At Ni and Ru, a coarser mesh of k-points may change the gradient by up to a quarter, or by 0.04 × 10²¹ V/m² where it is small.", "The remaining notes are on the crystal's structure and ground state.", "The magnetic order is undecided, since the lowest states are too close to rank with confidence. DFT often gives a metal weak moments that the real one lacks, so this one's may not be real."]}, "run_times": {"this_property": ["Our DFT code, r²SCAN single point with electric field gradients, 2 runs (6 atoms, spin-polarised): 63 s (1,944 k-points) and 2.0 min (3,840 k-points) on 16 vCPUs (AMD EPYC)."]}}